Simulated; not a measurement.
{"formula": "Li3Sr2YbBiSb2", "space_group": "Amm2", "property": "effective masses", "method": {"name": "r²SCAN+rVV10 without spin–orbit coupling or phonons, as the bare bands' conductivity masses, averaged over each edge's carriers at 300 K", "program": "The DFT code and BoltzTraP2 26.3.1", "known_error": "Our tests don't cover masses that fail their checks, or that are from a gap under 0.1 eV."}, "notes": ["Carrier masses, by BoltzTraP2 on the DFT code's bands in r²SCAN+rVV10 without spin–orbit coupling, whose gap is 0.06 eV. They are averaged over the carriers in all of a band edge's valleys at 300 K, with one relaxation time. The figures in these notes are only a guide, and aren't given as values.", "Values are capped at 50 mₑ. A heavier mass is only rough, and the interpolation's noise can make it far too light.", "The remaining notes are on the crystal's structure and ground state.", "r²SCAN binds trivalent Yb too weakly, by about 0.6 eV for each Yb atom beyond its usual error, and divalent YbCl₂ by 0.4, in our tests against measurement.", "r²SCAN puts ytterbium's filled 4f states too high, so the real gap may be much wider than r²SCAN's."], "caution": "Some of these results are doubtful; see the notes after them.", "values": {"electron_mass_mₑ": null, "hole_mass_mₑ": null}, "structure": {"cell": {"a": 4.684, "b": 13.276, "c": 7.831}, "sites": [["Li", "2a", 0, 0, 0], ["Li", "4d", 0, 0.1177, 0.3652], ["Sr", "4e", 0.5, 0.2155, 0.024], ["Yb", "2b", 0.5, 0, 0.6635], ["Bi", "2b", 0.5, 0, 0.2535], ["Sb", "4d", 0, 0.1591, 0.7387]], "relaxed_in": "r²SCAN+rVV10", "starting_structure": "a calculated one from the Open Quantum Materials Database"}, "ground_state": {"method": "r²SCAN+rVV10", "program": "dft", "energy_above_hull_meV_per_atom": 27, "magnetic_order": "none"}, "notes_on_the_results": {"notes": ["Electrons, whose edge lies at Γ: 0.088 mₑ along a, 0.93 along b and 1.28 along c, with a harmonic mean of 0.23. Their density-of-states mass, with all bands and valleys, is 0.44 mₑ. At the edge's own wavevector, the next band lies 0.80 eV higher. Among the states within 0.1 eV of the edge, that vertical distance falls to about 0.75 eV.", "Holes, whose edge lies at Γ: 19.1 mₑ along a, 270 along b and 360 along c, with a harmonic mean of 51. Their density-of-states mass, with all bands and valleys, is 23.9 mₑ. At the edge's own wavevector, the next band lies 0.03 eV lower. Among the states within 0.1 eV of the edge, that vertical distance falls to zero.", "With a gap under 0.1 eV the masses are unsure, since a slight error in the levels could close it, or change a light mass greatly.", "r²SCAN+rVV10 puts ytterbium's filled 4f states too high, so the holes here may be theirs where a real crystal's aren't.", "The remaining notes are on the crystal's structure and ground state.", "Spin–orbit coupling takes the ground state's density of states at the Fermi level from 0.00 to 0.29 per eV per atom."]}, "run_times": {"this_property": ["r²SCAN+rVV10 single point with band energies, 6 runs (9 atoms, 180 k-points): from 8 s (bands at 48 k-points) to 71 s (bands at 320 k-points) on 16 vCPUs (Intel Xeon), summing to 2.8 min.", "BoltzTraP2, band interpolation and Boltzmann transport (9 atoms, 8 bands, 574 irreducible k-points): 17 s on 4 vCPUs (AMD EPYC).", "Together these used 46 vCPU-minutes."]}}